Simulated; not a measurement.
{"formula": "Ba3CdPu2O9", "space_group": "P-3m1", "property": "refractive index and optical absorption", "method": {"name": "r²SCAN by independent particles, moved to HSE06's gap, without excitons, local fields, phonons or spin–orbit coupling", "program": "dft", "known_error": "We have no test on magnets, and in our tests on 54 other crystals with direct gaps over 1.2 eV, it missed the refractive index measured below the gap by 3% on average."}, "notes": ["Spin–orbit coupling, which is left out, splits a partly filled f shell, and may change the gap and this spectrum markedly.", "The onsets share the error of HSE06's gap. We have no test on such magnets, and in our tests on four magnetic dioxides of actinides HSE06 missed the measured gap by 0.3 eV on average.", "The remaining notes are on the crystal's structure and ground state.", "A partly filled 5f shell has several states in r²SCAN, and a calculation can end in one that is up to 0.1 eV per atom above the lowest, with another gap and another ranking of the magnetic orders.", "r²SCAN puts the filled 5f levels of plutonium too high and the empty ones too low, so the real gap may be much wider than r²SCAN's, as it was by 1.5 to 2 eV in our tests of three dioxides.", "r²SCAN can choose the wrong magnetic order, or give one to a crystal that really has none."], "caution": "Some of these results are doubtful; see the notes after them.", "values": {"refractive_index_at_long_wavelengths": 2.09, "electronic_permittivity": 4.36, "refractive_index_at_589_nm": 2.15, "refractive_index_at_589_nm_by_polarisation": {"across c": 2.14, "along c": 2.17}, "birefringence_at_long_wavelengths": 0.023, "birefringence_at_589_nm": 0.024, "abbe_number": 23, "onset_of_direct_absorption_at_1_per_μm_eV": 3.07, "onset_above_band_gap_eV": 0.04, "onset_of_direct_absorption_at_10_per_μm_eV": 3.9, "direct_absorption_at_589_nm_per_μm": 0, "efficiency_of_an_ideal_solar_cell_0.5_μm_thick_by_direct_absorption_percent": 2.3}, "structure": {"cell": {"a": 6.117, "c": 7.524}, "sites": [["Ba", "1a", 0, 0, 0], ["Ba", "2d", "1/3", "2/3", 0.3488], ["Cd", "1b", 0, 0, 0.5], ["Pu", "2d", "1/3", "2/3", 0.8317], ["O", "3e", 0.5, 0, 0], ["O", "6i", 0.1733, 0.8267, 0.6742]], "relaxed_in": "r²SCAN", "starting_structure": "a calculated one from the Alexandria database"}, "ground_state": {"method": "r²SCAN", "program": "dft", "energy_above_hull_meV_per_atom": 12, "magnetic_order": "antiferromagnetic"}, "notes_on_the_results": {"notes": ["Every transition is moved up by 1.94 eV, which makes the least direct gap 3.06 eV, as in HSE06. The band gap in HSE06 is 3.03 eV, and without phonons nothing is absorbed between the two.", "The transition across r²SCAN's least direct gap, at M, is forbidden or nearly so: its Kane energy 2|p|²/m is under 0.01 eV. No transition at that point up to 3.0 eV higher has a mean Kane energy of 1 eV.", "Some polarisation reaches 1 per μm at 3.06 eV, and at 3.85 eV all of them do, a spread of 0.79 eV. By axis, it is first reached at 3.06 eV across c and 3.85 eV along c. In between, the strongest absorption falls back to 0.14 per μm, at 3.30 eV.", "Sunlight (AM1.5G) offers 1.7 mA/cm² above the band gap of 3.03 eV, of which a film 500 nm thick on a mirror, with no reflection at its front, absorbs 0.9. With only the radiative loss of a perfect absorber with that gap, a film's efficiency would be 2.3%. That is as uncertain as the absorption near the edge.", "The shift exceeds the gap that it corrects, so the strength of the absorption near the edge is uncertain. Where that absorption is strong, the index is uncertain too, even at long wavelengths. In a magnet one shift for all transitions is crude, and those within an ion's own shell, which colour many such crystals, are missing. With Pu, spin–orbit coupling could lower the edge by anything from almost nothing to about 1.2 eV, and no value from this spectrum is corrected for that. If p, d or f levels of Pu form a band edge, spin–orbit coupling mixes them, which can brighten a weak or forbidden transition, though not one that parity forbids, and can shrink the spread between polarisations. r²SCAN misplaces the f levels of Pu, so the transitions from or to them are unreliable.", "The remaining notes are on the crystal's structure and ground state.", "The ground state's moments on plutonium are the spins alone, without the orbital moments that spin–orbit coupling brings. The real moments on plutonium, and their order, may be quite different, or they may vanish."]}, "run_times": {"this_property": ["HSE06 single point with band energies, 2 runs (15 atoms, 36 k-points, bands at 3 k-points, spin-polarised): 3.7 to 62 min each on 16 vCPUs (Intel Xeon).", "PBEsol+U single point, 2 runs (15 atoms, 18 k-points, spin-polarised): 10 to 29 s each on 4 vCPUs.", "PBEsol+U search for the lowest filling of the orbitals (15 atoms, 18 k-points, spin-polarised, light settings): 1.9 min on 4 vCPUs (AMD EPYC).", "r²SCAN single point with independent-particle optics, 2 runs (15 atoms, 144 k-points, spin-polarised): 2.7 min (1 k-point for the optics, 60 empty bands) and 51 min (90 empty bands, k·p interpolation between the k-points) on 4 vCPUs (Intel Xeon).", "Together these used 21 vCPU-hours."]}}